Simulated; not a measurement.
{"formula": "MnCuAl2", "space_group": "P4/mmm", "property": "plasma frequency and Fermi velocity", "method": {"name": "r²SCAN", "program": "The DFT code and BoltzTraP2 26.3.1", "known_error": "In our tests on 28 metals, its plasma frequencies missed the measured ones by 13% in the median and were mostly too high, most of all in the magnets Fe and FeSn, at 1.7 and 2.6 times the measured."}, "notes": ["BoltzTraP2 interpolated the bands from 343 irreducible k-points. The sums over the Fermi surface are at 300 K, without spin–orbit coupling. The plasma frequency is Drude's, unscreened. All electrons are taken to have one mean free path λ, which isn't calculated. Correlations that make electrons heavier are left out.", "These are the figures of the magnetic order that is given, and can change much with that order.", "The remaining notes are on the crystal's structure and ground state.", "r²SCAN can give a metal moments that are too large, or that the real one lacks, and can choose the wrong order."], "structure": {"cell": {"a": 3.915, "c": 3.468}, "sites": [["Mn", "1a", 0, 0, 0], ["Cu", "1c", 0.5, 0.5, 0], ["Al", "2e", 0, 0.5, 0.5]], "relaxed_in": "r²SCAN", "starting_structure": "a calculated one from the Alexandria database"}, "values": {"plasma_frequency_eV": 6.21, "rms_fermi_velocity_1e5_m_per_s": 7.58, "resistivity_times_mean_free_path_1e-16_ohm_m2": 10.8, "lowest_plasma_frequency_eV": 5.8, "highest_plasma_frequency_eV": 6.95, "resistivity_times_mean_free_path_along_best_axis_1e-16_ohm_m2": 8.65, "resistivity_times_mean_free_path_along_worst_axis_1e-16_ohm_m2": 12.4, "spin_polarisation_of_current_percent": 45}, "ground_state": {"method": "r²SCAN", "program": "dft", "energy_above_hull_meV_per_atom": 0, "magnetic_order": "ferromagnetic"}, "notes_on_the_results": {"notes": ["The plasma frequency is 5.80 eV in the ab plane and 6.95 along c, with a root mean square of 6.21.", "The resistivity times λ is 12.4 × 10⁻¹⁶ Ω m² in the ab plane and 8.65 along c, with a harmonic mean of 10.8.", "The mean plasma frequency is 5.28 eV for the majority spin and 3.27 eV for the minority spin, which add in squares. In these sums the two spins have 0.13 and 0.21 states per eV and atom, with root-mean-square velocities of 10.5 and 5.06 × 10⁵ m/s. With one relaxation time, the current's spin polarisation is 45%, in favour of the majority spin."]}, "run_times": {"this_property": ["r²SCAN single point with band energies (4 atoms, 3,744 k-points, bands at 140 k-points, spin-polarised): 25 s on 4 vCPUs (AMD EPYC).", "r²SCAN single point with band energies, 2 runs (4 atoms, 3,744 k-points, spin-polarised): 9 s (bands at 320 k-points) and 11 s (bands at 343 k-points) on 16 vCPUs (AMD EPYC).", "BoltzTraP2, band interpolation and Boltzmann transport, 2 runs (4 atoms, 5 bands): 10 s (140 irreducible k-points) and 12 s (343 irreducible k-points) on 4 vCPUs (AMD EPYC).", "Together these used 8.5 vCPU-minutes."]}}